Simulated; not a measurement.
{"formula": "SmRh2", "space_group": "Fd-3m", "property": "relaxed structure and ground state", "method": {"name": "PBEsol", "program": "our DFT code", "in_general": "The crystal is relaxed with density functional theory in our DFT code, a plane-wave PAW code, using PBEsol, a GGA functional, with spin. DFT starts from a learned potential's guess (PET-MAD or PET-OMat) where that lies near the starting structure, and from the starting structure too where the guess goes far. A few collinear magnetic orders are tried wherever a moment survives, and the relaxation keeps the starting symmetry unless such an order lowers it. All this is at 0 K, for perfectly ordered crystals, without zero-point energy, spin–orbit coupling, a Hubbard U or long-range dispersion forces.", "caveats": ["Holding 4f in the core can leave false steps in formation energy against La and Lu, which keep it in the valence. We haven't measured them in PBEsol. A frozen 4f shell overstates the lanthanides' contraction. In our r²SCAN tests against measured cells, insulators' volumes were typically 2% too large with Pr or Nd and 1 to 2% too small with Dy to Tm, against 0.5% too large with Y, La or Lu.", "Our PAW files hold the 4f electrons of Sm in the core, as those of a trivalent ion, so its 4f moments and levels are left out unless a method treats that shell by name."]}, "notes": ["Sm is calculated as trivalent, with its 4f electrons held in the core, so their moment and levels are left out. Its PAW file is pslibrary's, regenerated by Quantum ESPRESSO 7.5's atomic code with an added f projector that was set by agreement with VASP.", "Holding 4f in the core can leave false steps in formation energy against La and Lu, which keep it in the valence. We haven't measured them in PBEsol. A frozen 4f shell overstates the lanthanides' contraction. In our r²SCAN tests against measured cells, insulators' volumes were typically 2% too large with Pr or Nd and 1 to 2% too small with Dy to Tm, against 0.5% too large with Y, La or Lu."], "values": {"volume_Å3_per_atom": 17.57, "density_g_per_cm3": 11.22, "formation_energy_eV_per_atom": -0.677, "band_gap_eV": 0.0, "magnetic_order_without_4f_moments": "none"}, "structure": {"origin_choice": 2, "cell": {"a": 7.498}, "sites": [["Sm", "8a", 0.125, 0.125, 0.125], ["Rh", "16d", 0.5, 0.5, 0.5]], "relaxed_in": "PBEsol", "starting_structure": "a measured one from the Crystallography Open Database", "before_relaxation": {"space_group": "Fd-3m", "origin_choice": 2, "cell": {"a": 7.54}, "sites": [["Sm", "8a", 0.125, 0.125, 0.125], ["Rh", "16d", 0.5, 0.5, 0.5]]}}, "measured": ["Measured at an unlisted temperature: a = 7.540 Å (Zeitschrift für Metallkunde 64, 197, 1973; COD 1538084). The relaxed volume is 1.7% smaller."], "notes_on_the_results": {"notes": ["Relaxed SmRh₂: space group Fd-3m, 6 atoms in the primitive cell, 17.57 Å³ per atom, 11.22 g/cm³", "Neighbours: Sm has 12 Rh at 3.11 Å and 4 Sm at 3.25 Å. Rh has 6 Rh at 2.65 Å and 6 Sm at 3.11 Å [icosahedron].", "Formation energy: −0.677 eV per atom, from rhombohedral Sm (space group R-3m) and fcc Rh (space group Fm-3m).", "Magnetism: no moments. No lower state came from starting with parallel spins. Sm's 4f moment is left out, since its 4f electrons are held in the core.", "Band gap (PBEsol): none, so it is a metal. The density of states at the Fermi level, averaged over about 0.1 eV, is 0.47 per eV per atom."]}, "run_times": {"this_calculation": ["The learned potential PET-OMat, first guess at the structure, which DFT may not use (6 atoms): 7 s on 4 vCPUs (AMD EPYC).", "Our DFT code, PBEsol single point, 5 runs (6 atoms): from 2 s (5×5×5 k-mesh, spin-polarised) to 5 s (7×7×7 k-mesh, spin-polarised, light settings) on 4 vCPUs (AMD EPYC), summing to 16 s.", "Our DFT code, PBEsol relaxation (6 atoms, 7×7×7 k-mesh, 5 steps): 6 s on 4 vCPUs (AMD EPYC).", "Our DFT code, PBEsol single point with band energies (6 atoms, 432 k-points, bands at 83 k-points): 5 s on 4 vCPUs (AMD EPYC).", "Together these used 2.3 vCPU-minutes."]}}